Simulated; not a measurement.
{"formula": "MnAl6", "space_group": "Cmcm", "property": "plasma frequency and Fermi velocity", "method": {"name": "r²SCAN", "program": "The DFT code and BoltzTraP2 26.3.1", "known_error": "In our tests on 28 metals, its plasma frequencies missed the measured ones by 13% in the median and were mostly too high, most of all in the magnets Fe and FeSn, at 1.7 and 2.6 times the measured."}, "notes": ["BoltzTraP2 interpolated the bands from 448 irreducible k-points. The sums over the Fermi surface are at 300 K, without spin–orbit coupling. The plasma frequency is Drude's, unscreened. All electrons are taken to have one mean free path λ, which isn't calculated. Correlations that make electrons heavier are left out.", "These are the figures of the magnetic order that is given, and can change much with that order.", "The remaining notes are on the crystal's structure and ground state.", "r²SCAN can give a metal moments that are too large, or that the real one lacks, and can choose the wrong order."], "values": {"plasma_frequency_eV": 3.08, "rms_fermi_velocity_1e5_m_per_s": 4.31, "resistivity_times_mean_free_path_1e-16_ohm_m2": 24.3, "lowest_plasma_frequency_eV": 2.78, "highest_plasma_frequency_eV": 3.53, "resistivity_times_mean_free_path_along_best_axis_1e-16_ohm_m2": 19.9, "resistivity_times_mean_free_path_along_worst_axis_1e-16_ohm_m2": 28.3}, "structure": {"cell": {"a": 7.502, "b": 6.427, "c": 8.815}, "sites": [["Mn", "4c", 0, 0.0382, 0.25], ["Al", "8e", 0.1748, 0, 0], ["Al", "8f", 0, 0.3581, 0.1001], ["Al", "8g", 0.1835, 0.7111, 0.25]], "relaxed_in": "r²SCAN", "starting_structure": "a calculated one from the Materials Project"}, "ground_state": {"method": "r²SCAN", "program": "dft", "energy_above_hull_meV_per_atom": 16, "magnetic_order": "antiferromagnetic"}, "notes_on_the_results": {"notes": ["The plasma frequency is 3.53 eV along b, 2.88 along a and 2.78 along c, with a root mean square of 3.08.", "The resistivity times λ is 19.9 × 10⁻¹⁶ Ω m² along b, 26.3 along a and 28.3 along c, with a harmonic mean of 24.3."]}, "run_times": {"this_property": ["r²SCAN single point with band energies, 5 runs (14 atoms, 500 k-points, spin-polarised): from 29 s (bands at 80 k-points) to 1.7 min (bands at 320 k-points) on 16 vCPUs, summing to 6.1 min.", "BoltzTraP2, band interpolation and Boltzmann transport, 3 runs (14 atoms, 10 bands): from 5 s (80 irreducible k-points) to 6 s (448 irreducible k-points) on 4 vCPUs (AMD EPYC), summing to 16 s.", "Together these used 99 vCPU-minutes."]}}